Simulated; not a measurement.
{"formula": "PbCuScSe2S", "space_group": "Cmcm", "property": "band gap", "method": {"name": "HSE06, without phonons or spin–orbit coupling, but for the values that name the coupling", "program": "dft", "known_error": "In our tests on 56 compounds of Tl, Pb or Bi, HSE06 without spin–orbit coupling missed the measured gap by 0.5 eV on average, and was usually too wide."}, "notes": ["HSE06's band edges were sought on its k-mesh, at points where the ground state's bands lie at or near their edges, and where its own levels pointed to a narrower gap. So a place that symmetry doesn't fix is usually taken from those bands, and is only rough.", "The change that spin–orbit coupling makes to the gap is from HSE06 made self-consistent with it.", "In our tests on 16 gaps under 4 eV, HSE06 with the coupling was 0.2 eV narrower than measured on average, and it can be 1 eV narrower in an ionic crystal.", "Coordinates of k are in the reciprocal axes of the conventional cell."], "values": {"band_gap_eV": 2.05, "gap_type": "indirect", "valence_top_at": "zone-boundary point k = (0, 1, 0)", "conduction_bottom_at": "near k = (0.38, 1, 0)", "least_direct_gap_eV": 2.19, "least_direct_gap_at": "zone-boundary point k = (0, 1, 0)", "band_gap_with_spin_orbit_eV": 1.64, "least_direct_gap_with_spin_orbit_eV": 2.05}, "structure": {"cell": {"a": 3.913, "b": 13.36, "c": 9.846}, "sites": [["Pb", "4c", 0, 0.2586, 0.25], ["Cu", "4c", 0, 0.5258, 0.25], ["Sc", "4a", 0, 0, 0], ["Se", "8f", 0, 0.3627, 0.5555], ["S", "4c", 0, 0.932, 0.25]], "relaxed_in": "r²SCAN", "starting_structure": "a calculated one from the Open Quantum Materials Database"}, "ground_state": {"method": "r²SCAN", "program": "dft", "energy_above_hull_meV_per_atom": 15, "band_gap_eV": 1.37, "band_gap_with_spin_orbit_eV": 1.01, "magnetic_order": "none"}, "run_times": {"this_property": ["HSE06 single point with band energies, 2 runs (12 atoms): 16 s (20 k-points, bands at 2 k-points) and 43 s (81 k-points, bands at 9 k-points) on 16 vCPUs (Intel Xeon).", "HSE06+SOC single point with band energies (12 atoms, 20 k-points, bands at 2 k-points): 44 s on 32 vCPUs (Intel Xeon).", "Together these used 39 vCPU-minutes."]}}